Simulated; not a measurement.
{"formula": "RbNa2Ge2Br7", "space_group": "Imm2", "property": "Bader charges", "method": {"name": "r²SCAN+rVV10, with Bader's analysis of the density", "program": "our DFT code", "known_error": "In our tests on over 100 crystals, our DFT code's and VASP's mean charges of an element differed by 0.01 e in the median, and by about 0.3 e at most, in perchlorates, where our DFT code's match a calculation with all the electrons."}, "notes": ["Sites are numbered by element in the order of the structure's list, and are given only where an element's atoms differ by 0.05 e or more.", "A Bader charge is not an oxidation state: in a salt it's usually smaller, and in an alloy it also counts how the atoms share the space.", "Our own script averages the atoms' charges, and gives any maximum of the density on a bond between two like atoms of a non-metal or metalloid to those atoms.", "The remaining notes are on the crystal's structure and ground state.", "The gap of a halide in r²SCAN+rVV10 is typically 25 to 35% too narrow, by our tests."], "structure": {"cell": {"a": 5.624, "b": 22.274, "c": 5.771}, "sites": [["Rb", "2a", 0, 0, 0], ["Na", "4d", 0, 0.2506, 0.5044], ["Ge", "4d", 0, 0.3802, 1.0165], ["Br", "2b", 0, 0.5, 0.9551], ["Br", "4d", 0, 0.1171, 0.4881], ["Br", "4d", 0, 0.2522, 1.005], ["Br", "4d", 0, 0.386, 0.4511]], "relaxed_in": "r²SCAN+rVV10", "starting_structure": "a calculated one from the Alexandria database"}, "values": {"mean_charges_e": {"Rb": 0.89, "Na": 0.87, "Ge": 0.99, "Br": -0.66}, "charges_of_unlike_sites_e": {"Br1": -0.61, "Br2": -0.64, "Br3": -0.75, "Br4": -0.61}, "mean_basin_volumes_Å3": {"Rb": 32.2, "Na": 9.1, "Ge": 18.1, "Br": 39.1}}, "ground_state": {"method": "r²SCAN+rVV10", "program": "our DFT code", "energy_above_hull_meV_per_atom": 24, "magnetic_order": "none"}, "run_times": {"this_property": ["Our DFT code, r²SCAN+rVV10 single point with Bader charges (12 atoms, 147 k-points): 77 s on 4 vCPUs (Intel Xeon)."]}}